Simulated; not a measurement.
{"property": "XPS core-level shifts at a defect", "host": "wurtzite AlN", "formula": "AlN", "space_group": "P6_3mc", "defect": "Hf on a site of Al", "symbol": "Hf_Al(+1)", "charge": 1, "series": ["Core-level shifts of the host's atoms around a guest on a site of Al in wurtzite AlN"], "method": "Every value is calculated by DFT, and not measured, in the plane-wave PAW program VASP 6.6.1. The cell has 160 sites, on a lattice from r²SCAN in our DFT code, with one mean-value k-point, a cutoff of 410 eV and the PAW files Al_GW, Hf_sv_GW and N. The start is the lowest state of this charge in an earlier search of many sites, shapes and spins, in r²SCAN and HSE06. Its relaxation is in the meta-GGA r²SCAN, as a closed shell. That state's bonds, charges and core levels are used to choose at most three atoms, within 5.5 Å of the defect. On that structure, r²SCAN, the screened hybrid HSE06 and the GGA PBEsol give each one's binding energy as the difference of two total energies (ΔSCF), without and with a whole core hole. Its electron leaves the cell, the valence electrons relax, and the atoms and the other core electrons are held. The hole has no spin, and there is no spin–orbit coupling. Such an energy holds a constant of the PAW file, so only its shift is given, from a reference in the same supercell. Our own code aligns each cell with the perfect one by its far atoms' core levels, and takes out the potential of a charged defect's images, as Kumagai and Oba's point charges (Phys. Rev. B 89, 195205) in the crystal's calculated static permittivity. Bader charges are from critic2, with the smooth valence density summed in the whole density's basins, so they can differ from all-electron ones. The warm-ups start from neutral atoms' density, which in a charged cell draws a harmless warning from VASP's mixer (BRMIX).", "definitions": "A positive shift is to a higher binding energy. It's that between two peaks of one sample, with one Fermi level, in the limit of few defects. A defect that moves the Fermi level also moves all the peaks together, which isn't counted. A charged defect's own potential is counted, with no screening by free carriers or by a nearby defect of the other sign. The initial-state part is from the Kohn–Sham core level in the ground state, and the screening part is the rest, which is negative where the electrons screen the hole better than at the reference. The final state is the one that an SCF with a closed shell reached, and there are no satellites, widths or intensities. Few atoms lie beside a dilute defect, so a shift doesn't show that its peak could be seen. A small v is a vacancy.", "lab_check": "This method missed its lab check, whose mark was a mean miss of 25%. On 36 shifts of a host's atom with one or two known bonds changed, r²SCAN's mean miss was 0.63 eV, or 56% of the measured shifts' mean size (59% in HSE06 and 52% in PBEsol). Of the 34 that were measured at 0.3 eV or more, it gave 33 the right sign and 1 almost no shift, but it gave the smaller shift of Si–H in silicon the wrong sign. All are lines of O, C, Si, Ge or As, so no metal's line was checked, and none was measured at a lone defect in a bulk crystal. They are of the same bond at a surface, at an interface or in a film, where its strain, screening and charge differ. Our shift was too large in 13 of the 14 where our defect was charged (mostly O–H), and too small in 15 of the 22 where it was neutral. On 6 shifts between two forms of a guest, mostly in heavily doped or implanted samples, r²SCAN's mean miss was 2.55 eV (89%), with every sign right. Most of that miss is from two shifts in SiO₂ between forms of opposite charge, which it made about 2.5 times too large.", "known_error": "In our tests in r²SCAN, a cell about twice as large moved 35 shifts at 16 charged defects by a mean 0.02 eV (1.5% of their mean size) and at most 0.08, and 12 shifts at 6 neutral ones by a mean 0.04 eV (6%) and at most 0.15, at a deep defect in silicon. A cutoff of 600 eV with harder PAW files for the light elements moved 20 shifts by a mean 0.01 eV (0.7%). Like atoms' core levels in the perfect cells differ by up to 0.04 eV, and mostly by under 0.01, so a shift of under 0.1 eV means little. Searching 61 defects again, with three times the random moves, found a lower state at 7 of their 183 stable charges (4%).", "notes": ["Hf's own line isn't given, as this defect is the reference for Hf's other forms in this crystal.", "In our tests on a few gas molecules, the frozen core of this PAW file for Al put two Al 2p shifts a mean 0.15 eV (12%) off all-electron ΔSCF's in PySCF."], "lines": [{"line": "N 1s", "atom": "N2", "which": "the N whose bonds the defect changes most, or one of several such, which is on or near a site of its own, 2.0 Å from the nearest part of the defect", "neighbours_in_r²SCAN": "3 Al at 1.89 to 1.91 Å and 1 Hf at 2.02 Å", "Bader_charge_in_r²SCAN_e": -2.18, "against": "the line of N in the perfect crystal", "shift_eV": {"r²SCAN": 0.63, "HSE06": 0.65, "PBEsol": 0.62}, "agreement_between_methods": "The three methods agree on the sign. They span 0.03 eV, or 5% of their mean size.", "parts_in_r²SCAN_eV": {"initial_state": 0.8, "screening": -0.17}, "alignment_and_images_included_in_r²SCAN_eV": 0.48, "reference_sites_in_r²SCAN": [{"neighbours": "4 Al at 1.89 to 1.90 Å", "Bader_charge_e": -2.4}]}, {"line": "N 1s", "atom": "N5", "which": "of the N at and around the defect, the one with the largest initial-state shift, which is on or near a site of its own, 2.0 Å from the nearest part of the defect", "neighbours_in_r²SCAN": "3 Al at 1.91 Å and 1 Hf at 2.05 Å", "Bader_charge_in_r²SCAN_e": -2.19, "against": "the line of N in the perfect crystal", "shift_eV": {"r²SCAN": 0.76, "HSE06": 0.78, "PBEsol": 0.75}, "agreement_between_methods": "The three methods agree on the sign. They span 0.03 eV, or 4% of their mean size.", "parts_in_r²SCAN_eV": {"initial_state": 0.96, "screening": -0.2}, "alignment_and_images_included_in_r²SCAN_eV": 0.48, "reference_sites_in_r²SCAN": [{"neighbours": "4 Al at 1.89 to 1.90 Å", "Bader_charge_e": -2.4}]}, {"line": "Al 2p", "atom": "Al17", "which": "of the Al at and around the defect, the one with the largest initial-state shift, which is on or near a site of its own, 4.9 Å from the nearest part of the defect", "neighbours_in_r²SCAN": "4 N at 1.88 to 1.96 Å", "Bader_charge_in_r²SCAN_e": 2.4, "against": "the line of Al in the perfect crystal", "shift_eV": {"r²SCAN": 0.57, "HSE06": 0.58, "PBEsol": 0.56}, "agreement_between_methods": "The three methods agree on the sign. They span 0.02 eV, or 4% of their mean size.", "parts_in_r²SCAN_eV": {"initial_state": 0.6, "screening": -0.03}, "alignment_and_images_included_in_r²SCAN_eV": 0.45, "reference_sites_in_r²SCAN": [{"neighbours": "4 N at 1.89 to 1.90 Å", "Bader_charge_e": 2.4}]}], "structure_in_r²SCAN": {"shape": "One Hf lies on a 4-fold site of Al, with 5 N at 2.02 to 2.92 Å.", "largest_force_eV_per_Å": 0.03, "triplet_above_the_closed_shell_at_this_structure_and_k_point_eV": 5.3, "nearest_and_most_shifted_atoms": {"columns": "atom, x, y and z (Å from the defect's middle), Bader charge (e), and initial-state shift (eV; Al 2p and N 1s) from its own site in the perfect crystal, or for one of the defect's own atoms from its reference", "rows": ["Hf1 0.000 0.000 0.000 +2.23 –", "N2 -1.682 -0.974 -0.562 -2.18 +0.80", "N3 1.683 -0.975 -0.562 -2.18 +0.80", "N4 0.000 1.946 -0.561 -2.18 +0.80", "N5 0.000 -0.002 2.047 -2.19 +0.96", "N6 0.001 -0.001 -2.922 -2.39 +0.92", "Al7 0.000 1.851 -2.468 +2.40 +0.59", "Al8 -1.602 -0.927 -2.469 +2.40 +0.58", "Al9 1.602 -0.928 -2.470 +2.40 +0.58", "Al10 -3.172 -0.001 0.082 +2.40 +0.52", "Al11 3.172 -0.002 0.082 +2.40 +0.51", "Al12 1.588 2.752 0.082 +2.40 +0.53", "Al13 -1.588 2.753 0.082 +2.40 +0.53", "Al14 -1.588 -2.753 0.081 +2.40 +0.52", "Al15 1.589 -2.754 0.080 +2.40 +0.52", "Al16 0.000 1.829 2.604 +2.40 +0.57", "Al17 0.001 -0.001 -4.880 +2.40 +0.60"]}, "primitive_cell_Å": ["3.1071 0.0000 0.0000", "-1.5536 2.6908 0.0000", "0.0000 0.0000 4.9789"], "supercell_matrix": [[-4, 0, 0], [1, -2, 2], [2, 5, 0]], "nearest_image_Å": 12.4}, "run_times": ["r²SCAN relaxation in VASP, with core levels and a triplet's single point (160 atoms): 933 s on 16 vCPUs (Intel Xeon).", "r²SCAN relaxation of the perfect cell in VASP, with core levels (160 atoms): 205 s on 16 vCPUs (AMD EPYC).", "r²SCAN single point in VASP, and its Bader charges in critic2, 2 runs (160 atoms): 183 to 245 s each on 16 vCPUs (AMD EPYC).", "r²SCAN single points without a core hole and with each, in VASP, from a semilocal warm-up, 3 runs (160 atoms): 252 to 1,060 s each on 16 vCPUs (AMD EPYC, Intel Xeon).", "HSE06 single point without a core hole, in VASP, from a semilocal warm-up, 2 runs (160 atoms): 627 to 660 s each on 16 vCPUs (Intel Xeon).", "HSE06 single point with a core hole, in VASP, from a semilocal warm-up, 5 runs (160 atoms): 383 to 677 s each on 16 vCPUs (AMD EPYC).", "PBEsol single points without a core hole and with each, in VASP, from a semilocal warm-up, 3 runs (160 atoms): 89 to 450 s each on 16 vCPUs (AMD EPYC, Intel Xeon).", "PBEsol single point without a core hole, in VASP, from a semilocal warm-up (160 atoms): 59 s on 16 vCPUs (Intel Xeon)."]}